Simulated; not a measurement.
{"formula": "Pt", "space_group": "P6_3/mmc", "property": "orbital make-up of the electronic states", "method": {"name": "r²SCAN, with Löwdin's projections of the states", "program": "our DFT code", "known_error": "In our tests on 61 crystals, our DFT code and VASP agreed within 0.05 eV on a centre and 1 point on a share nine times in ten, but another choice of orbitals often changes a share by 10 to 60% of itself, and typically moves a centre by 0.1 eV, or by 0.3 for an early metal's d and 0.7 for a metal's p."}, "notes": ["Our DFT code projects the states on free atoms' orbitals, made orthogonal by Löwdin's method, and our own script averages over energy, so counts and shares are approximate.", "A shell's centre is the mean energy of the middle 80% of its filled states, over all its element's atoms, and its marks are the means around their 10% and 90% points. Its count includes its share of the bonds, so a formally empty shell has one too.", "Energies are from the Fermi level, and states are counted down to −12 eV. A shell may have gaps between its marks, so its centre is a mean and needn't be a level. Weight in a distant band can pull a mark far out, and the centre too.", "Densities of states are of both spins, and are converged to about 5%, except beside narrow peaks and in dips. Those at the Fermi level are averaged over about 0.1 eV, so beside a steep edge they take in its tail.", "The rest of the states lies in shells that aren't named, such as most elements' outer s, or in no orbital, as between the atoms. Most metals' empty p shells aren't projected on, so their neighbours' counts and shares take in part of that weight.", "These states are calculated without spin–orbit coupling, which would split Pt 5d."], "caution": "The crystal's structure or ground state is in some doubt; see the notes after the results.", "structure": {"cell": {"a": 2.734, "c": 4.76}, "sites": [["Pt", "2c", "1/3", "2/3", 0.25]], "relaxed_in": "r²SCAN", "starting_structure": "a calculated one from the Alexandria database"}, "values": {"filled_shells": {"Pt 5d": {"electrons_per_atom": 8.9, "centre_eV": -3.33, "lower_mark_eV": -6.1, "upper_mark_eV": -0.6}}, "states_at_the_fermi_level_per_eV_per_atom": 1.56, "mean_states_per_eV_per_atom_in_ranges_from_the_fermi_level": {"−1.5 to 0 eV": 1.41, "−0.3 to 0 eV": 1.83, "0 to 0.3 eV": 1.52, "0 to 1.5 eV": 0.58}, "shares_at_the_fermi_level_percent": {"Pt 5d": 95, "the rest": 5}, "states_at_the_fermi_level_per_eV_per_atom_of_its_element": {"Pt 5d": 1.49}}, "ground_state": {"method": "r²SCAN", "program": "our DFT code", "energy_above_hull_meV_per_atom": 62, "magnetic_order": "none"}, "notes_on_the_results": {"notes": ["Within 1.5 eV of the Fermi level the density of states, per eV and atom and averaged over about 0.1 eV, is highest (1.96) at −0.20 eV. Within 1.5 eV of the Fermi level it is lowest (0.26) at +0.75 eV.", "The remaining notes are on the crystal's structure and ground state.", "Another structure of this formula, a measured one (COD 4334349) in space group Fm-3m, lies 61 meV per atom below the crystal."]}, "run_times": {"this_property": ["Our DFT code, r²SCAN single point with density of states (2 atoms, 1,800 k-points, 10,976-point k-mesh for the density of states): 9 s on 4 vCPUs (AMD EPYC)."]}}